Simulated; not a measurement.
{"step": "CH3NH* → CH3* + NH*", "face": "Pt(111)", "about": "Part of a network of reactions for the thermal atomic layer deposition of Pt on itself. The slab was cut from the crystal at rev-vdW-DF2's lattice (a = 3.954 Å), and is 6.8 Å thick, with its lowest 50% of atoms held. In rev-vdW-DF2's tests of this slab with Cl, CO and an adatom, a finer k-mesh than the energies' moved an energy of adsorption by up to 0.02 eV (1.5%), a wider cell (where the site was the same) by 0.03 eV (1.7%), and more held layers by 0.04 eV (2.7%), where the percentages are of those energies' mean size.", "method": "Plane-wave PAW DFT in our DFT code. rev-vdW-DF2 made the structures and vibrations, from starts that learned potentials proposed, and r²SCAN+rVV10, optB88-vdW and RPBE are single points on those structures. optB88-vdW is close kin to rev-vdW-DF2, so their agreement shows little, and RPBE has no dispersion, so it binds large fragments too weakly. A star marks what is adsorbed. Each fragment is alone in its cell on a clean face, where a film that grows is crowded and rough. Energies are electronic, with no zero-point energy unless they say so. The slab is Pt76, with its lowest 38 atoms held, in a cell of 1.29 nm² by 22.5 Å, with a dipole correction. Its k-mesh is 2×2 shifted for structures and 3×3 shifted for energies, which are extrapolated from a Gaussian smearing of 0.2 eV. Each energy had a search for lower electronic states. rev-vdW-DF2's also tested for a magnet, and the other methods have spin only where it found one. Wavenumbers are with the slab held still, so by the reduced mass the stretch of a bond to one of its atoms is too low, by up to about half where that atom is much the lighter. Reactants and products are each at their lowest found, and apart, from runs that aren't among those timed here. Atoms count as bonded within 1.22 times the sum of their covalent radii plus 0.1 Å, and hollows of different stacking aren't told apart.", "search": "The learned potential PET-MAD began 18 scans and 40 guesses with the bonds half made, and refined the lowest, which it also tried at 24 other places. Another learned potential climbed from 32 copies of the lowest tops. DFT tried 2 of the lowest paths, and a lower one may exist. Moves between sites and conformers are taken to be faster than the step. One calculator jumped between all these structures, which is the likely cause of any warning on its trajectory's energy.", "known_errors": ["Against 15 barriers of small molecules on Ru, Rh, Ir and NiAl, derived from measurements (three are those of functionals that match molecular beams, one of them RPBE), the mean absolute error was 0.41 eV (46% of the mean size) in rev-vdW-DF2, 0.50 (55%) in r²SCAN+rVV10, 0.35 (39%) in optB88-vdW and 0.16 (18%) in RPBE. On average rev-vdW-DF2 put the 7 from the gas 0.56 eV (77%) too low, the 5 splittings on the surface 0.29 eV (31%) too low and the 3 recombinations 0.28 eV (22%) too high. In rev-vdW-DF2, 29 differences between them of over 0.2 eV (0.87 on average) were 58% off, and 86% had the right sign. So rev-vdW-DF2 missed our pass mark (0.2 eV and 25%, with differences under 50% off and 85% right in sign). RPBE met it. Trends between faces are barely tested. No measured case had a halogen, a precursor or a large ligand, or was on Mo or a silicide.", "A random 162 steps were searched again on PET-MAD alone, about three times as hard and from another seed. In rev-vdW-DF2 its top was over 0.1 eV lower (about 14% of a typical barrier) in 24, and that much higher in 11. Only 10 of the lower ones were converged saddles that lead to the products, and those were at most 0.5 eV lower.", "As a test of the program alone, VASP made r²SCAN+rVV10 single points on the same structures for 1099 steps of smaller fragments without spin. Its barriers differed from our DFT code's by a mean 0.004 eV (0.6% of their mean size), and by at most 0.03."], "outcome": "The top is a saddle that was converged on DFT's forces, with a negative curvature along its mode. DFT relaxations from its two sides gave the structures before and after it. Those could stop at 0.05 eV/Å, so either may be a shelf and no true minimum.", "top_above_the_reactants_eV": {"rev-vdW-DF2": 1.78, "r²SCAN+rVV10": 1.78, "optB88-vdW": 1.82, "RPBE": 1.91, "range": "0.13 eV, 7% of their mean size (0.04 eV without RPBE)"}, "reaction_energy_eV": {"rev-vdW-DF2": -0.23, "r²SCAN+rVV10": -0.39, "optB88-vdW": -0.21, "RPBE": -0.16, "range": "0.23 eV, 93% of their mean size (0.18 eV without RPBE)", "signs": "agree"}, "rates": {"about": "By transition-state theory, at kT/h over the highest in free energy of the top and the two sides, with no tunnelling, diffusion or count of equivalent paths. Where two fragments meet, a constant is per site, and is to be multiplied by both coverages. The adsorbate's atoms vibrate harmonically on a rigid slab, with imaginary modes and those under 50 cm⁻¹ raised to that, which understates the entropy of what is loosely bound.", "°C": [200, 300, 400], "forward": {"rev-vdW-DF2_zero_point_change_to_the_top_eV": -0.12, "rev-vdW-DF2_prefactor_over_the_top_at_300_°C_per_s": "1.1e+13", "log10_rate_constant_per_s": {"rev-vdW-DF2": [-4.7, -1.6, 0.7], "r²SCAN+rVV10": [-4.8, -1.6, 0.7], "optB88-vdW": [-5.2, -1.9, 0.4], "RPBE": [-6.2, -2.7, -0.3], "range": [1.5, 1.1, 1.0], "range_without_RPBE": [0.5, 0.3, 0.3]}}, "backward": {"rev-vdW-DF2_zero_point_change_to_the_top_eV": -0.02, "rev-vdW-DF2_prefactor_over_the_top_at_300_°C_per_s": "2.2e+12", "log10_rate_constant_per_s": {"rev-vdW-DF2": [-8.8, -5.1, -2.5], "r²SCAN+rVV10": [-10.5, -6.5, -3.7], "optB88-vdW": [-9.1, -5.3, -2.7], "RPBE": [-9.5, -5.6, -2.9], "range": [1.7, 1.4, 1.2], "range_without_RPBE": [1.7, 1.4, 1.2]}}}, "in_rev-vdW-DF2": {"apart": {"CH3NH*": "N to 2 Pt", "CH3*": "C to 1 Pt", "NH*": "N to 3 Pt"}, "along_the_path": {"before": {"eV_against_the_top_on_the_structures_mesh": -1.77, "parting_C1–N5_Å": 1.47, "bonded": "N to 2 Pt"}, "top": {"eV_against_the_top_on_the_structures_mesh": 0.0, "parting_C1–N5_Å": 1.94, "bonded": "C to 1 Pt; N to 3 Pt"}, "after": {"eV_against_the_top_on_the_structures_mesh": -1.73, "parting_C1–N5_Å": 2.76, "bonded": "C to 1 Pt; N to 3 Pt"}}, "at_the_top": {"bonds_to_the_slab_Å": {"C1–Pt(s)": [2.39], "N5–Pt(s)": [2.04, 2.04, 2.26]}, "own_bonds_Å": {"C1–H2": 1.1, "C1–H3": 1.09, "C1–H4": 1.09, "N5–H6": 1.03}, "bader_charge_e": -0.2, "bader_charges_e": {"C1": -0.03, "H2": 0.09, "H3": 0.06, "H4": 0.06, "N5": -0.8, "H6": 0.41}, "work_function_eV": {"clean": 5.95, "with_it": 5.21}, "d_band_centre_of_the_bonded_atoms_when_clean_eV": -2.18, "largest_move_of_a_slab_atom_Å": 0.17, "wavenumbers_cm-1": "557i 103 215 242 280 360 441 685 771 864 1050 1155 1378 1384 2911 3043 3129 3336", "structure_Å": "C1 0.00 0.00 2.45; H2 -0.43 -1.00 2.27; H3 -0.73 0.65 2.94; H4 0.97 -0.09 2.94; N5 0.61 1.42 1.27; H6 0.83 1.94 2.13; Pt(s) -0.16 -0.35 0.09; Pt(s) 2.25 1.42 0.05; Pt(s) -0.51 2.61 0.05"}}, "run_times": ["a search for a fragment's poses with the learned potential PET-MAD (82 atoms): 216 s on 16 vCPUs (AMD EPYC).", "a search for a step's saddles with the learned potential PET-MAD (82 atoms): 1,545 s on 16 vCPUs (Intel Xeon).", "rev-vdW-DF2 search for a saddle and its ends in our DFT code, with the learned potential PET-MAD choosing the steps (82 atoms): 2,086 s on 16 vCPUs (Intel Xeon).", "rev-vdW-DF2 relaxation of a slab in our DFT code (76 atoms): 85 s on 16 vCPUs (Intel Xeon).", "rev-vdW-DF2 single point on a slab in our DFT code, with a search for lower electronic states, 3 runs (76 to 82 atoms): 46 to 590 s each on 16 vCPUs (AMD EPYC, Intel Xeon).", "r²SCAN+rVV10 single point on a slab in our DFT code, with a search for lower electronic states, 2 runs (76 to 82 atoms): 208 to 435 s each on 16 vCPUs (AMD EPYC, Intel Xeon).", "optB88-vdW single point on a slab in our DFT code, with a search for lower electronic states, 2 runs (76 to 82 atoms): 66 to 71 s each on 16 vCPUs (AMD EPYC).", "RPBE single point on a slab in our DFT code, with a search for lower electronic states, 2 runs (76 to 82 atoms): 78 to 87 s each on 16 vCPUs (AMD EPYC, Intel Xeon).", "searches for saddles and their ends with a learned potential, and not DFT (82 atoms): 12 s on one shared H100.", "rev-vdW-DF2 force constants of an adsorbate by finite differences in our DFT code (82 atoms): 958 s on 16 vCPUs (AMD EPYC)."]}